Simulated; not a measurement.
{"material": "amorphous Hf₀.₈P₀.₂O₂.₁ on monolayer WSe₂", "family": "amorphous insulators on monolayer channels", "design": {"channel": "WSe2", "host": "Hf", "guest": "P", "share": 0.2, "nitrogen": 0}, "what": "one periodic stack of amorphous Hf₀.₈P₀.₂O₂.₁ and monolayer WSe₂, with two interfaces", "formula": "Hf32W12H8O88P8Se24", "method": "A stack is periodic, with one perfect trigonal prismatic sheet of 12 formula units between the two faces of a film of the insulator. The film was melted and quenched alone by the learned potential PET-MAD, with every mass set to 25 u, and four hydrogens on each face, which extra anions balance (two H₂O in an oxide). Restraints kept it within 21 Å, the anions apart, and each hydrogen on an anion near its face. That potential, with D3's dispersion, laid the sheet on the film and set the stack's height. Then r²SCAN+rVV10 relaxed its atoms for up to about eight steps at Γ, and r²SCAN at one other k-point lined up the sheet and the film's middle by the potentials at their atoms. The insulator's edges are medians over 6 cells of the glass alone, which PET-MAD quenched and r²SCAN relaxed. They are from PBE0 with 1/ε∞ of exact exchange, in one snapshot of PET-MAD's zero-point and 300 K vibrations. The sheet is cut from the 2H crystal, as r²SCAN+rVV10 relaxes that. Its edges are the free sheet's in HSE06, each moved as spin–orbit coupling moves r²SCAN's. The code is our DFT code, but for the crystal, the spin–orbit shifts and the glass's ε∞, which are VASP's.", "check_against_measurements": {"summary": "This method failed its check, against 20 barriers for holes by photoemission on MoS₂ and WS₂ of one or more layers. A change of insulator was 1.31 eV off (root mean square), where 0.5 was allowed and predicting no change gives 1.28. The values were 1.0 eV off, and the worst, one each of TiO₂ and ZnO, 2.5 eV. Three changes of channel on silica were 0.95 eV off, against 0.57. Six conduction edges by internal photoemission were from 0.4 eV too low to 1.4 eV too high. These figures are from before hydrogen was tethered to the anions in the melt. The channel's gap, which the barrier for electrons subtracts, is unchecked, as are the density, the permittivity and the bonds.", "properties": {}}, "caveats": ["The barriers rest on the dipoles of the film's faces, which the potential and the assumed amount of hydrogen set, and the standard errors leave that out. The potential feels no long-range field, and nothing keeps a film unpolarised. So a stack's barriers are for the film's middle, between faces whose own can differ by 2 eV. An insulator that is grown on a sheet may meet it quite differently, and its screening of the sheet's gap isn't included.", "A stack has a gap if r²SCAN gives it over 0.3 eV at its one k-point. The others are averaged in, and the mean is unsound if they are the majority.", "By our own rule, a cell is partly crystallised if its cations' strongest Bragg peak is over half a perfect crystal's. Glassy ones have 0.15 to 0.4 of it, and some lie between.", "The hybrid's gaps of these glasses can miss those of real films by about 2 eV either way. Silica's is 9.9 eV against a measured 8.9 (Afanas'ev and Stesmans, 2000).", "The quick quench leaves defects in some films, such as molecules of water, or silicon with under four anions."], "this_stack": {"electron_barrier_ev": 1.379, "hole_barrier_ev": 3.815, "r2scan_gap_at_one_k_point_ev": 2.234}, "mean_of_all_stacks": {"electron_barrier_ev": 1.611, "hole_barrier_ev": 3.583, "percent_with_a_gap": 100.0}, "partly_crystallised": false, "strongest_bragg_peak_of_the_cations": 0.26, "closest_pair_across_without_hydrogen": {"atoms": "Se–O", "angstrom": 2.64}, "hydrogens_on_no_anion": 0, "oxygens_with_two_or_more_hydrogens": 1, "quench_ps": 14.7, "structure_from_learned_potential": {"lattice_angstrom": [[11.424, 0.0, 0.0], [-5.712, 9.894, 0.0], [0.0, 0.0, 25.716]], "sites_fractional": [["W", 0.1676, 0.6756, 0.0641], ["Se", 0.8332, 0.34, 0.0007], ["Se", 0.8347, 0.3403, 0.1301], ["W", 0.3352, 0.0072, 0.0652], ["Se", 0.9989, 0.6723, 0.0012], ["Se", 0.001, 0.6737, 0.1299], ["W", 0.1681, 0.1741, 0.065], ["Se", 0.834, 0.8406, 0.0011], ["Se", 0.8342, 0.8407, 0.1304], ["W", 0.3343, 0.5076, 0.0646], ["Se", 0.0006, 0.1732, 0.0006], ["Se", 0.0026, 0.1755, 0.1297], ["W", 0.5013, 0.8409, 0.0654], ["Se", 0.1671, 0.5072, 0.9997], ["Se", 0.1669, 0.5101, 0.1275], ["W", 0.5018, 0.3401, 0.0645], ["Se", 0.1677, 0.0065, 0.0009], ["Se", 0.1677, 0.0075, 0.1297], ["W", 0.6671, 0.6744, 0.0656], ["Se", 0.3345, 0.3403, 1.0], ["Se", 0.3355, 0.3408, 0.1284], ["W", 0.8339, 0.0072, 0.0657], ["Se", 0.5016, 0.6746, 0.0004], ["Se", 0.499, 0.6727, 0.1302], ["W", 0.6671, 0.1732, 0.0656], ["Se", 0.3358, 0.8417, 0.0], ["Se", 0.3334, 0.8398, 0.1297], ["W", 0.8332, 0.5065, 0.0656], ["Se", 0.5017, 0.1732, 0.0001], ["Se", 0.5006, 0.1742, 0.13], ["W", 0.0001, 0.8399, 0.0655], ["Se", 0.6684, 0.5085, 0.0005], ["Se", 0.6665, 0.507, 0.1299], ["W", 0.0005, 0.3406, 0.0648], ["Se", 0.6681, 0.0073, 0.0007], ["Se", 0.6673, 0.007, 0.1306], ["Hf", 0.9239, 0.7479, 0.8299], ["O", 0.5732, 0.6318, 0.4744], ["Hf", 0.9775, 0.6424, 0.7085], ["O", 0.1936, 0.0645, 0.6502], ["Hf", 0.8321, 0.9933, 0.7134], ["O", 0.6342, 0.7707, 0.2913], ["P", 0.9174, 0.501, 0.8098], ["Hf", 0.0305, 0.3213, 0.5341], ["O", 0.3293, 0.7238, 0.3117], ["O", 0.5973, 0.9765, 0.5505], ["O", 0.315, 0.8306, 0.403], ["O", 0.3012, 0.5493, 0.3933], ["Hf", 0.1056, 0.1945, 0.6572], ["O", 0.9769, 0.9663, 0.2919], ["O", 0.3546, 0.4841, 0.2891], ["O", 0.266, 0.1088, 0.5376], ["O", 0.5919, 0.2154, 0.5066], ["O", 0.3834, 0.7137, 0.7365], ["O", 0.2884, 0.3397, 0.6873], ["Hf", 0.8093, 0.8741, 0.3293], ["O", 0.6751, 0.9553, 0.6621], ["O", 0.3466, 0.3773, 0.46], ["O", 0.9414, 0.394, 0.8336], ["O", 0.2907, 0.2756, 0.3663], ["O", 0.8363, 0.6984, 0.3484], ["O", 0.5268, 0.2571, 0.8385], ["O", 0.6259, 0.4321, 0.7608], ["O", 0.3644, 0.5177, 0.5574], ["O", 0.0366, 0.348, 0.379], ["P", 0.2479, 0.0168, 0.4897], ["O", 0.1431, 0.2494, 0.2846], ["O", 0.537, 0.3639, 0.6451], ["O", 0.7403, 0.5816, 0.5839], ["O", 0.1477, 0.2632, 0.5837], ["O", 0.9245, 0.5824, 0.6363], ["O", 0.1287, 0.4781, 0.5875], ["O", 0.1226, 0.4591, 0.2869], ["P", 0.8406, 0.5277, 0.5863], ["Hf", 0.7552, 0.9578, 0.5835], ["O", 0.8155, 0.5255, 0.8378], ["O", 0.107, 0.7026, 0.3281], ["O", 0.0754, 0.9123, 0.7987], ["P", 0.4492, 0.8599, 0.4278], ["O", 0.9218, 0.5654, 0.5368], ["O", 0.547, 0.5615, 0.3656], ["O", 0.0876, 0.1941, 0.4872], ["O", 0.7796, 0.0297, 0.3357], ["P", 0.1133, 0.9146, 0.6273], ["O", 0.566, 0.3202, 0.3584], ["O", 0.5706, 0.5896, 0.6794], ["P", 0.2806, 0.5696, 0.591], ["Hf", 0.7172, 0.1343, 0.496], ["O", 0.3428, 0.1149, 0.4479], ["O", 0.3378, 0.5772, 0.6463], ["P", 0.2021, 0.393, 0.264], ["O", 0.9811, 0.7945, 0.9015], ["O", 0.8507, 0.1516, 0.5546], ["P", 0.3083, 0.783, 0.7089], ["O", 0.4632, 0.0701, 0.3578], ["O", 0.4771, 0.3744, 0.5534], ["Hf", 0.4699, 0.6776, 0.3312], ["Hf", 0.0042, 0.7432, 0.3827], ["O", 0.8856, 0.3383, 0.4978], ["Hf", 0.6545, 0.6311, 0.7639], ["O", 0.0394, 0.0686, 0.7253], ["Hf", 0.6966, 0.629, 0.4224], ["Hf", 0.4517, 0.3843, 0.3225], ["O", 0.1582, 0.9338, 0.3652], ["O", 0.0631, 0.3349, 0.6928], ["O", 0.2156, 0.4028, 0.207], ["Hf", 0.4567, 0.3481, 0.7152], ["O", 0.1668, 0.6571, 0.6994], ["O", 0.7525, 0.2499, 0.3082], ["Hf", 0.9376, 0.9904, 0.4603], ["O", 0.7395, 0.7231, 0.8279], ["O", 0.3997, 0.8371, 0.6596], ["O", 0.6684, 0.4377, 0.4441], ["O", 0.0007, 0.5565, 0.4056], ["Hf", 0.5594, 0.2639, 0.5805], ["O", 0.2964, 0.8922, 0.7371], ["Hf", 0.3805, 0.5754, 0.4687], ["Hf", 0.1801, 0.0032, 0.7381], ["O", 0.6053, 0.7456, 0.6011], ["Hf", 0.1585, 0.0873, 0.3203], ["Hf", 0.1662, 0.2983, 0.4155], ["O", 0.7354, 0.2515, 0.4191], ["O", 0.3215, 0.7075, 0.5704], ["O", 0.2112, 0.8718, 0.6076], ["O", 0.2021, 0.948, 0.2705], ["O", 0.8896, 0.4472, 0.7494], ["O", 0.5399, 0.0085, 0.445], ["O", 0.3541, 0.1716, 0.7494], ["O", 0.8272, 0.9141, 0.5224], ["Hf", 0.3931, 0.9119, 0.5748], ["O", 0.4705, 0.0875, 0.6095], ["Hf", 0.1465, 0.5582, 0.3543], ["O", 0.0352, 0.6475, 0.7978], ["Hf", 0.2743, 0.4878, 0.7271], ["O", 0.0448, 0.1053, 0.3892], ["O", 0.1007, 0.9464, 0.4718], ["O", 0.9122, 0.0557, 0.6403], ["Hf", 0.9707, 0.3159, 0.7613], ["Hf", 0.5446, 0.191, 0.2965], ["O", 0.4146, 0.7677, 0.4755], ["O", 0.8076, 0.8471, 0.4111], ["O", 0.8329, 0.1256, 0.76], ["O", 0.6028, 0.392, 0.2648], ["Hf", 0.2958, 0.8864, 0.3246], ["O", 0.0677, 0.8409, 0.6839], ["O", 0.3001, 0.924, 0.5083], ["Hf", 0.8565, 0.48, 0.4614], ["O", 0.8855, 0.6729, 0.4491], ["O", 0.9957, 0.8849, 0.5952], ["O", 0.438, 0.4994, 0.7618], ["O", 0.832, 0.0959, 0.4447], ["O", 0.1723, 0.4448, 0.4832], ["Hf", 0.8444, 0.1904, 0.375], ["O", 0.7606, 0.3724, 0.5928], ["O", 0.6796, 0.8086, 0.7342], ["O", 0.4585, 0.9968, 0.2624], ["O", 0.3664, 0.1951, 0.2871], ["Hf", 0.5415, 0.7637, 0.6738], ["Hf", 0.5585, 0.5455, 0.6031], ["O", 0.8475, 0.6812, 0.7434], ["Hf", 0.5397, 0.2106, 0.4232], ["Hf", 0.2854, 0.2903, 0.5288], ["O", 0.5281, 0.8195, 0.3895], ["O", 0.1575, 0.4093, 0.7862], ["H", 0.5102, 0.9539, 0.2538], ["H", 0.5918, 0.4046, 0.2284], ["H", 0.8153, 0.3288, 0.2887], ["H", 0.2504, 0.987, 0.2387], ["H", 0.6151, 0.3823, 0.7936], ["H", 0.061, 0.8694, 0.9158], ["H", 0.4565, 0.1933, 0.8155], ["H", 0.567, 0.2099, 0.8547]]}, "structure_after_r2scan": {"lattice_angstrom": [[11.424, 0.0, 0.0], [-5.712, 9.894, 0.0], [0.0, 0.0, 25.716]], "sites_fractional": [["W", 0.2072, 0.7184, 0.0691], ["Se", 0.8732, 0.3836, 0.0051], ["Se", 0.8745, 0.3836, 0.1353], ["W", 0.3736, 0.0504, 0.07], ["Se", 0.0395, 0.7158, 0.0056], ["Se", 0.0408, 0.7171, 0.1351], ["W", 0.2068, 0.2177, 0.0699], ["Se", 0.8725, 0.8831, 0.0051], ["Se", 0.8731, 0.8837, 0.1353], ["W", 0.3732, 0.5505, 0.0697], ["Se", 0.0399, 0.2169, 0.0048], ["Se", 0.0383, 0.2154, 0.1342], ["W", 0.5399, 0.8836, 0.0699], ["Se", 0.2068, 0.5507, 0.0044], ["Se", 0.2069, 0.5539, 0.1335], ["W", 0.5408, 0.384, 0.0695], ["Se", 0.2064, 0.05, 0.0052], ["Se", 0.2064, 0.0509, 0.1348], ["W", 0.7065, 0.7173, 0.0701], ["Se", 0.3737, 0.3839, 0.0047], ["Se", 0.3751, 0.3842, 0.1342], ["W", 0.8728, 0.0495, 0.0697], ["Se", 0.5403, 0.7172, 0.005], ["Se", 0.5391, 0.7166, 0.1351], ["W", 0.7074, 0.2171, 0.0702], ["Se", 0.3744, 0.8851, 0.0046], ["Se", 0.3728, 0.8833, 0.1347], ["W", 0.8735, 0.5499, 0.0703], ["Se", 0.5408, 0.2169, 0.0052], ["Se", 0.5404, 0.2172, 0.1351], ["W", 0.0391, 0.8831, 0.0702], ["Se", 0.708, 0.5513, 0.0049], ["Se", 0.7067, 0.5504, 0.1349], ["W", 0.0404, 0.384, 0.0698], ["Se", 0.7065, 0.0504, 0.005], ["Se", 0.7068, 0.0498, 0.135], ["Hf", 0.9134, 0.7322, 0.8294], ["O", 0.56, 0.618, 0.4749], ["Hf", 0.9673, 0.6264, 0.7072], ["O", 0.177, 0.0458, 0.6465], ["Hf", 0.822, 0.9788, 0.7102], ["O", 0.6292, 0.7643, 0.2909], ["P", 0.9108, 0.4869, 0.8077], ["Hf", 0.0188, 0.3108, 0.5314], ["O", 0.32, 0.7158, 0.3121], ["O", 0.5847, 0.9629, 0.5486], ["O", 0.3033, 0.8217, 0.4025], ["O", 0.2942, 0.5416, 0.3933], ["Hf", 0.0955, 0.1813, 0.6547], ["O", 0.972, 0.9638, 0.2882], ["O", 0.3465, 0.481, 0.2897], ["O", 0.2167, 0.0703, 0.5341], ["O", 0.5852, 0.2105, 0.5059], ["O", 0.3767, 0.7025, 0.7339], ["O", 0.2786, 0.3278, 0.6845], ["Hf", 0.8064, 0.8671, 0.3268], ["O", 0.6641, 0.9405, 0.6591], ["O", 0.3315, 0.3653, 0.4601], ["O", 0.9385, 0.3829, 0.8316], ["O", 0.289, 0.2677, 0.3658], ["O", 0.8443, 0.7047, 0.3507], ["O", 0.5423, 0.2577, 0.8408], ["O", 0.615, 0.4185, 0.7599], ["O", 0.3518, 0.5008, 0.5568], ["O", 0.0258, 0.3402, 0.3792], ["P", 0.2263, 0.9941, 0.4858], ["O", 0.134, 0.249, 0.2893], ["O", 0.5293, 0.3489, 0.6449], ["O", 0.7204, 0.5502, 0.5799], ["O", 0.1351, 0.2472, 0.5813], ["O", 0.9102, 0.5687, 0.6354], ["O", 0.1166, 0.4616, 0.5877], ["O", 0.1146, 0.458, 0.2881], ["P", 0.8294, 0.5074, 0.5852], ["Hf", 0.7449, 0.9461, 0.5806], ["O", 0.8083, 0.51, 0.8357], ["O", 0.0999, 0.7004, 0.3315], ["O", 0.0639, 0.8943, 0.7961], ["P", 0.4381, 0.8519, 0.427], ["O", 0.9124, 0.5482, 0.5362], ["O", 0.542, 0.5567, 0.3641], ["O", 0.0727, 0.1852, 0.4838], ["O", 0.7787, 0.0242, 0.3352], ["P", 0.097, 0.8946, 0.625], ["O", 0.5569, 0.3126, 0.356], ["O", 0.5609, 0.5744, 0.6763], ["P", 0.2686, 0.5532, 0.5897], ["Hf", 0.7048, 0.1241, 0.4937], ["O", 0.3289, 0.1084, 0.4502], ["O", 0.3279, 0.5649, 0.6449], ["P", 0.1925, 0.3897, 0.2656], ["O", 0.963, 0.7821, 0.8999], ["O", 0.8376, 0.1386, 0.5519], ["P", 0.2995, 0.7687, 0.7061], ["O", 0.4516, 0.0653, 0.3561], ["O", 0.4532, 0.3448, 0.5546], ["Hf", 0.4641, 0.6733, 0.3304], ["Hf", 0.007, 0.7472, 0.3889], ["O", 0.8743, 0.3259, 0.4947], ["Hf", 0.6456, 0.618, 0.7621], ["O", 0.0281, 0.0525, 0.7223], ["Hf", 0.6857, 0.6211, 0.4225], ["Hf", 0.4457, 0.38, 0.3201], ["O", 0.1586, 0.9352, 0.3627], ["O", 0.0509, 0.3205, 0.6909], ["O", 0.2039, 0.3949, 0.2088], ["Hf", 0.4462, 0.3349, 0.7142], ["O", 0.1581, 0.641, 0.6975], ["O", 0.7444, 0.2457, 0.307], ["Hf", 0.9205, 0.9828, 0.4562], ["O", 0.7296, 0.7087, 0.8257], ["O", 0.3888, 0.8231, 0.6563], ["O", 0.6536, 0.4268, 0.442], ["O", 0.9941, 0.5525, 0.4078], ["Hf", 0.5523, 0.2502, 0.5807], ["O", 0.2865, 0.8772, 0.7342], ["Hf", 0.3669, 0.5638, 0.4691], ["Hf", 0.1673, 0.9855, 0.7357], ["O", 0.5961, 0.7293, 0.5984], ["Hf", 0.1534, 0.0804, 0.3168], ["Hf", 0.1586, 0.2886, 0.4117], ["O", 0.7214, 0.2428, 0.4174], ["O", 0.3084, 0.6899, 0.5676], ["O", 0.195, 0.8536, 0.6037], ["O", 0.1948, 0.9402, 0.2682], ["O", 0.8803, 0.431, 0.7475], ["O", 0.5258, 0.0012, 0.4441], ["O", 0.339, 0.1562, 0.745], ["O", 0.8206, 0.9044, 0.5203], ["Hf", 0.3789, 0.8943, 0.571], ["O", 0.4514, 0.0707, 0.605], ["Hf", 0.1396, 0.5554, 0.3556], ["O", 0.0271, 0.6335, 0.7953], ["Hf", 0.2636, 0.4744, 0.7253], ["O", 0.0388, 0.0946, 0.3877], ["O", 0.0842, 0.9147, 0.4615], ["O", 0.9021, 0.0456, 0.6373], ["Hf", 0.9606, 0.2988, 0.7599], ["Hf", 0.5349, 0.1848, 0.2934], ["O", 0.4057, 0.7598, 0.4746], ["O", 0.7889, 0.8381, 0.4098], ["O", 0.8223, 0.1092, 0.7573], ["O", 0.597, 0.3877, 0.2643], ["Hf", 0.2879, 0.8797, 0.3227], ["O", 0.0591, 0.8232, 0.6825], ["O", 0.2858, 0.908, 0.505], ["Hf", 0.8426, 0.4681, 0.4597], ["O", 0.8691, 0.6597, 0.4508], ["O", 0.9716, 0.8568, 0.5966], ["O", 0.4287, 0.4889, 0.7591], ["O", 0.8185, 0.0871, 0.4416], ["O", 0.1607, 0.4384, 0.4827], ["Hf", 0.8334, 0.1866, 0.3716], ["O", 0.7556, 0.3527, 0.5936], ["O", 0.6714, 0.794, 0.7306], ["O", 0.453, 0.989, 0.2637], ["O", 0.3586, 0.1913, 0.2836], ["Hf", 0.5325, 0.7487, 0.6706], ["Hf", 0.5437, 0.5261, 0.6007], ["O", 0.8371, 0.6652, 0.7413], ["Hf", 0.5266, 0.2042, 0.4212], ["Hf", 0.2664, 0.263, 0.5259], ["O", 0.519, 0.8152, 0.3886], ["O", 0.1484, 0.3893, 0.7839], ["H", 0.4853, 0.9438, 0.2412], ["H", 0.5944, 0.4078, 0.228], ["H", 0.8055, 0.3312, 0.2905], ["H", 0.2369, 0.9757, 0.235], ["H", 0.6129, 0.3727, 0.7929], ["H", 0.0277, 0.848, 0.9232], ["H", 0.463, 0.1745, 0.8311], ["H", 0.5749, 0.2387, 0.8724]]}, "definitions": "The barrier for holes is the channel's valence edge less the insulator's, and that for electrons is the insulator's conduction edge less the channel's. By our own rule, the glass's valence edge passes over one filled level for every 20 anions, which in oxides usually puts it 0.2 to 0.7 eV under the highest, and with nitrogen can put it further. Its conduction edge passes over up to as many empty levels that are spread over fewer than ten atoms.", "run_times": ["r²SCAN and HSE06 on the channel in our DFT code, 2 runs (3 to 12 atoms): 24 to 45 s each on 16 vCPUs (AMD EPYC, Intel Xeon).", "melt, quench and vibrations of the glass with PET-MAD, 6 runs (93 atoms): 1,009 to 1,897 s each on 4 vCPUs (AMD EPYC, Intel Xeon).", "r²SCAN relaxation of the glass in our DFT code, 6 runs (93 atoms): 113 to 845 s each on 16 vCPUs (AMD EPYC).", "levels of the glass in our DFT code, once with HSE06 and twice with dielectric-dependent PBE0, 6 runs (93 atoms): 370 to 1,429 s each on 16 vCPUs (AMD EPYC, Intel Xeon).", "melt and quench of the film with PET-MAD, 16 runs (136 atoms): 2,160 to 2,617 s each on 4 vCPUs (AMD EPYC).", "relaxation of the sheet on the film with PET-MAD and D3, 16 runs (172 atoms): 290 to 881 s each on 4 vCPUs (AMD EPYC, Intel Xeon).", "r²SCAN+rVV10 relaxation of the stack in our DFT code, 16 runs (172 atoms): 101 to 336 s each on 16 vCPUs (AMD EPYC, Intel Xeon)."]}